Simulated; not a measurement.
{"formula": "Ti4NbMn", "space_group": "C2/m", "property": "relaxed structure and formation energy", "method": {"name": "r²SCAN", "program": "dft", "known_error": "On alloys and other crystals with few anions or none in our tests, it missed measured formation enthalpies by 0.05 eV per atom and volumes by 1.5% on average. Its competing phases and elements may have used any of our builds. Put on one zero, their energies agreed within 0.13 meV per atom in nine of ten, but about one magnetic run in fifty ended in another state."}, "notes": ["A learned potential took the relaxation's first steps, and DFT finished it. No distortion of lower symmetry was looked for, except any that an order of spins or orbitals brings, so the crystal may be unstable against one.", "The hull is built from a list of measured and predicted phases of these elements, in the same method. Most of those were relaxed by a learned potential and then loosely by DFT, which in a few left the potential's cell as it was.", "In our tests the cohesive energies of 22 transition metals missed by 0.4 eV per atom on average, and a compound carries its elements' errors in proportion.", "The states at the Fermi level are averaged over about 0.1 eV.", "A label such as Ti1 counts that element's sites, in the structure's order.", "The formation energy is relative to ω-Ti (lower in r²SCAN than its usual form), bcc Nb and antiferromagnetic δ-Mn (lower in r²SCAN than its usual form).", "Our list of phases has no other structure of this formula, so none was compared."], "structure": {"cell": {"a": 9.399, "b": 4.455, "c": 5.493, "beta": 124.09}, "sites": [["Ti", "4i", 0.2971, 0, 0.6577], ["Ti", "4i", 0.3516, 0, 0.1955], ["Nb", "2a", 0, 0, 0], ["Mn", "2c", 0, 0, 0.5]], "relaxed_in": "r²SCAN", "before_relaxation": {"source": "a guess, made by putting other elements into a known structure and scaling its cell", "space_group": "C2/m", "cell": {"a": 9.493, "b": 4.438, "c": 5.556, "beta": 125.16}, "sites": [["Ti", "4i", 0.3151, 0, 0.6693], ["Ti", "4i", 0.3441, 0, 0.1919], ["Nb", "2a", 0, 0, 0], ["Mn", "2c", 0, 0, 0.5]]}}, "values": {"formation_energy_eV_per_atom": 0.011, "energy_above_hull_meV_per_atom": 52, "cohesive_energy_eV_per_atom": 4.72, "band_gap_eV": 0.0, "states_at_fermi_level_per_eV_per_atom": 0.8, "unenhanced_sommerfeld_coefficient_mJ_per_K2_per_mol_of_atoms": 1.88, "density_g_per_cm3": 5.92, "volume_Å3_per_atom": 15.87, "magnetic_order": "none", "dimensions_of_bonding": 3, "is_polar": false, "nearest_neighbours_Å": {"Ti–Mn": 2.42, "Nb–Mn": 2.75}, "neighbours": {"Ti1": "1 Mn at 2.42 Å, 7 Ti at 2.65 to 2.97 Å and 3 Nb (2 at 2.85 and 1 at 3.09 Å)", "Ti2": "2 Mn at 2.66 Å, 8 Ti at 2.70 to 2.97 Å and 3 Nb (1 at 2.85 and 2 at 3.12 Å)", "Nb": "2 Mn at 2.75 Å and 12 Ti (6 at 2.85, 2 at 3.09 and 4 at 3.12 Å)", "Mn": "6 Ti (2 at 2.42 and 4 at 2.66 Å) and 2 Nb at 2.75 Å"}, "lowest_mixture_of_other_formulas": [{"formula": "Ti", "share_of_atoms": 0.5}, {"formula": "TiMn", "space_group": "Pm-3m", "share_of_atoms": 0.333, "formation_energy_eV_per_atom": -0.124, "structure_is_by_analogy": true}, {"formula": "Nb", "share_of_atoms": 0.167}], "energy_above_that_mixture_meV_per_atom": 52}, "notes_on_the_results": {"notes": ["This is the lowest state found from six collinear starts. With the two compared states relaxed and with the full k-points, this state lies 108 meV per Mn below the state whose large Mn spins are parallel."]}, "run_times": {"relaxation_and_ground_state": ["The learned potential PET-OMat, first guess at the structure, which DFT may not use (6 atoms): 8 s on 4 vCPUs (Intel Xeon).", "r²SCAN single point, 8 runs (6 atoms): from 10 s (5×5×5 k-mesh, spin-polarised) to 23 s (480 k-points, spin-polarised, light settings) on 4 vCPUs (AMD EPYC), summing to 2.1 min.", "r²SCAN single point, 8 runs (spin-polarised): from 14 s (12 atoms, 240 k-points, light settings) to 35 s (12 atoms, 288 k-points, light settings) on 16 vCPUs (AMD EPYC), summing to 3.0 min.", "r²SCAN relaxation, 4 runs: from 11 s (6 atoms, 420 k-points, 5 steps) to 61 s (12 atoms, 192 k-points, spin-polarised, 9 steps) on 16 vCPUs (AMD EPYC), summing to 2.7 min.", "r²SCAN single point (6 atoms, 420 k-points, spin-polarised, light settings): 79 s on 4 vCPUs (AMD EPYC).", "r²SCAN single point, 3 runs (spin-polarised, light settings): from 25 s (6 atoms, 480 k-points) to 6.7 min (12 atoms, 240 k-points) on 16 vCPUs (AMD EPYC), summing to 7.6 min.", "r²SCAN single point with band energies (6 atoms, 480 k-points, bands at 614 k-points): 10 s on 16 vCPUs (AMD EPYC).", "Together these used 3.8 vCPU-hours."]}}